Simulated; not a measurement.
{"formula": "AgTi2(PO4)3", "space_group": "R-3c", "property": "effective masses", "method": {"name": "r²SCAN without spin–orbit coupling or phonons, as the bare bands' conductivity masses, averaged over each edge's carriers at 300 K", "program": "The DFT code and BoltzTraP2 26.3.1"}, "notes": ["A carrier's mass is the harmonic mean over directions.", "The distance to the next band is the least at one k-point, among the states within 0.1 eV of the edge.", "Coordinates of k are in the reciprocal axes of the conventional cell.", "The remaining notes are on the crystal's structure and ground state.", "r²SCAN puts Cu's and Ag's filled d levels too high, so such a compound's gap is typically 0.8 to 1.5 eV too narrow, and can close."], "caution": "Some of these results are doubtful; see the notes after them.", "structure": {"cell": {"a": 8.536, "c": 22.074}, "sites": [["Ag", "6b", 0, 0, 0], ["Ti", "12c", 0, 0, 0.1455], ["P", "18e", 0.2859, 0, 0.25], ["O", "36f", 0.0269, 0.1981, 0.1935], ["O", "36f", 0.0285, 0.1935, 0.9098]], "relaxed_in": "r²SCAN", "starting_structure": "a calculated one from the Materials Cloud three-dimensional crystals database, as copied in the data set Massive Atomic Diversity"}, "values": {"electron_mass_mₑ": 15, "electron_masses_by_direction_mₑ": {"in the ab plane": 16, "along c": 13}, "electron_density_of_states_mass_mₑ": 16, "effective_density_of_conduction_states_at_300_K_per_cm3": 1.7e+21, "conduction_bottom_at": "near k = (0.2, 0.2, 0)", "distance_to_the_next_conduction_band_eV": 0.0, "hole_mass_mₑ": 3.8, "hole_masses_by_direction_mₑ": {"in the ab plane": 6.0, "along c": 2.2}, "hole_density_of_states_mass_mₑ": 6.6, "effective_density_of_valence_states_at_300_K_per_cm3": 4.3e+20, "valence_top_at": "Γ", "distance_to_the_next_valence_band_eV": 0.0}, "ground_state": {"method": "r²SCAN", "program": "dft", "energy_above_hull_meV_per_atom": 0, "magnetic_order": "none"}, "notes_on_the_results": {"notes": ["Two bands meet at the valence top."], "on_the_method": {"known_error": "We have no test on bands as narrow as its electrons' and holes', whose masses depend strongly on the functional, and whose real carriers often hop as small polarons."}}, "run_times": {"this_property": ["r²SCAN single point with band energies, 5 runs (36 atoms, 25 k-points): from 10 s (bands at 19 k-points) to 64 s (bands at 320 k-points) on 16 vCPUs (AMD EPYC), summing to 3.4 min.", "r²SCAN single point with band energies (36 atoms, 25 k-points, bands at 1 k-point): 12 s on 4 vCPUs (AMD EPYC).", "BoltzTraP2, band interpolation and Boltzmann transport (36 atoms, 14 bands, 335 irreducible k-points): 6 s on 4 vCPUs (AMD EPYC).", "Together these used 56 vCPU-minutes."]}}